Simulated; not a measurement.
{"formula": "W3MoS8", "space_group": "P-6m2", "property": "core-level binding energy in X-ray photoemission", "of": {"line": "Mo 3d5/2"}, "method": {"name": "HSE06 without the valence electrons' spin–orbit coupling, with a core electron taken out of one atom in a supercell of 108 atoms, and the valence electrons relaxed (ΔSCF)", "program": "dft", "known_error": "In our tests without moments, this calculation in HSE06 put 15 measured lines of elements past Ti too low by 0.4 to 2.8 eV, so only differences between one element's crystals should be set against measurements."}, "notes": ["The hole leaves the supercell charged. The DFT code adds -0.07 eV for its periodic images, with the electrons' permittivity of 5.5 to 13.6 that it gives in r²SCAN.", "Counted from the valence band's top, an energy tells as much of that top as of the atom's charge, and a spectrum that is counted from the Fermi level would lie higher.", "The energies are the calculation's own, with no measured line to set their scale. In the supercell, the DFT code's search for a lower state of the electrons was off. Satellites, vibrations and surfaces are left out."], "caution": "The crystal's structure or ground state is in some doubt; see the notes after the results.", "structure": {"cell": {"a": 3.171, "c": 24.954}, "sites": [["W", "1a", 0, 0, 0], ["W", "2h", "1/3", "2/3", 0.2503], ["Mo", "1b", 0, 0, 0.5], ["S", "2g", 0, 0, 0.1877], ["S", "2g", 0, 0, 0.3129], ["S", "2h", "1/3", "2/3", 0.0626], ["S", "2h", "1/3", "2/3", 0.4376]], "relaxed_in": "r²SCAN+rVV10", "starting_structure": "an ordered model of a disordered alloy, made by putting other elements into a structure from the Materials Project or the Crystallography Open Database and relaxing it with the learned potential PET-OMat"}, "values": {"binding_energy_from_the_valence_band_top_eV": 227.41, "counted_from": "the valence band's top"}, "ground_state": {"method": "r²SCAN+rVV10", "program": "dft", "energy_above_hull_meV_per_atom": 0, "magnetic_order": "none"}, "notes_on_the_results": {"notes": ["The same calculation in plain r²SCAN gives 229.03 eV. Part of that difference is the core's own, and alike in all of the element's crystals.", "The remaining notes are on the crystal's structure and ground state.", "At its size, the gap in r²SCAN+rVV10 is typically 20 to 40% too narrow, by our tests, and can be under half the real one."]}, "run_times": {"this_property": ["HSE06 single point (12 atoms, 81 k-points): 18 s on 16 vCPUs (AMD EPYC).", "r²SCAN DFPT permittivity and Born charges with their ground state (12 atoms, 242 k-points, 242-point k-mesh for the density and further k-points of its own for the field's response): 30 s on 16 vCPUs (AMD EPYC).", "pydefect, image-charge correction: 2 s on 4 vCPUs (AMD EPYC).", "HSE06 ΔSCF core-level binding energy from a ground state and a spin-polarised core-hole run (108 atoms, 9 k-points): 2.0 h on 32 vCPUs (Intel Xeon).", "r²SCAN+rVV10 single point (12 atoms, 81 k-points): 8 s on 4 vCPUs (AMD EPYC).", "r²SCAN single point (12 atoms, 81 k-points): 10 s on 4 vCPUs (AMD EPYC).", "r²SCAN ΔSCF core-level binding energy from a ground state and a spin-polarised core-hole run (108 atoms, 9 k-points): 7.4 min on 16 vCPUs (AMD EPYC).", "Together these used 67 vCPU-hours."]}}